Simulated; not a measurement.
{"formula": "CaAs2O6", "space_group": "P-31m", "property": "Seebeck coefficient against doping and temperature", "of": {"carriers": "holes"}, "method": {"name": "Boltzmann equation at a constant relaxation time, on r²SCAN's bands with spin–orbit coupling", "program": "The DFT code and BoltzTraP2 26.3.1"}, "notes": ["BoltzTraP2 interpolated the bands from 85 k-points that symmetry leaves distinct, and misses further points near the edges by about 3 meV.", "Each mass is that of one parabolic band with as many holes and the same conductivity or Seebeck coefficient.", "The values without an axis are for grains of all orientations side by side.", "While one sign of carrier conducts, the coefficient depends on how the relaxation time changes with energy, and not on its length. The second set of values has scattering in proportion to the density of states, which in doped crystals missed measurements by more, nearly always falling short, and sometimes had the wrong sign.", "Doping only moves the Fermi level in the static crystal's bands, which is crude at 10²¹ per cm³. Phonon drag and polarons are left out, and whether the crystal can be so doped or so heated isn't calculated.", "The remaining notes are on the crystal's structure and ground state.", "The gap in r²SCAN is typically 20 to 30% too narrow, by our tests."], "caution": "Some of these results are doubtful; see the notes after them.", "structure": {"cell": {"a": 4.841, "c": 5.098}, "sites": [["Ca", "1a", 0, 0, 0], ["As", "2d", "1/3", "2/3", 0.5], ["O", "6k", 0.3769, 0, 0.2981]], "relaxed_in": "r²SCAN", "starting_structure": "a calculated one from the Materials Project"}, "values": {"net_doping_per_cm3": [1e+18, 1e+19, 1e+20, 1e+21], "seebeck_coefficient_microvolt_per_K": {"300 K": [820, 621, 423, 226], "600 K": [887, 688, 490, 292], "900 K": [920, 722, 524, 326]}, "seebeck_coefficient_with_scattering_by_density_of_states_microvolt_per_K": {"300 K": [795, 597, 398, 201], "600 K": [865, 667, 469, 272], "900 K": [916, 718, 520, 323]}, "seebeck_coefficient_by_axis_microvolt_per_K": {"a": {"300 K": [831, 633, 435, 238], "600 K": [905, 706, 508, 311], "900 K": [938, 739, 541, 343]}, "c": {"300 K": [809, 611, 412, 214], "600 K": [866, 668, 470, 272], "900 K": [897, 699, 501, 302]}}, "conductivity_over_relaxation_time_1e18_per_ohm_m_s": {"300 K": [0.0047, 0.047, 0.47, 4.5], "600 K": [0.0035, 0.035, 0.35, 3.4], "900 K": [0.0028, 0.028, 0.28, 2.7]}, "conductivity_over_relaxation_time_by_axis_1e18_per_ohm_m_s": {"a": {"300 K": [0.0033, 0.033, 0.33, 3.2], "600 K": [0.0028, 0.028, 0.27, 2.7], "900 K": [0.0024, 0.024, 0.24, 2.4]}, "c": {"300 K": [0.0076, 0.076, 0.76, 7.1], "600 K": [0.0049, 0.049, 0.49, 4.7], "900 K": [0.0036, 0.036, 0.36, 3.5]}}, "fermi_level_below_the_valence_band_top_eV": {"300 K": [-0.2, -0.14, -0.08, -0.01], "600 K": [-0.44, -0.32, -0.2, -0.08], "900 K": [-0.7, -0.52, -0.34, -0.16]}, "conductivity_mass_in_electron_masses": {"300 K": [5.9, 6.0, 6.0, 6.2], "600 K": [8.1, 8.1, 8.1, 8.4], "900 K": [10, 10, 10, 10]}, "seebeck_mass_in_electron_masses": {"300 K": [12, 12, 12, 12], "600 K": [10, 10, 10, 10], "900 K": [9.1, 9.1, 9.1, 9.0]}, "highest_power_factor_over_relaxation_time_1e10_W_per_m_K2_s": {"300 K": 23, "600 K": 29, "900 K": 29}, "doping_at_that_power_factor_per_cm3": {"300 K": 1e+21, "600 K": 1e+21, "900 K": 1e+21}, "seebeck_coefficient_at_that_power_factor_microvolt_per_K": {"300 K": 226, "600 K": 292, "900 K": 326}, "gap_of_these_bands_eV": 4.49}, "ground_state": {"method": "r²SCAN", "program": "dft", "energy_above_hull_meV_per_atom": 0, "magnetic_order": "none"}, "notes_on_the_results": {"notes": ["The holes are so heavy that they may hop rather than move in bands, which the calculation assumes.", "The bands have a gap of 4.49 eV, against a gap of 4.49 eV without spin–orbit coupling.", "Within 0.3 eV of their top, the valence bands have maxima at M (one valley), at a point near k = (0.26, −0.13, 0.35) (6 valleys, 0.06 eV lower), at a point near k = (0.45, 0.1, 0.13) (6 valleys, 0.11 eV lower), at a point near k = (0.26, 0.26, 0.47) (2 valleys, 0.26 eV lower) and further off at other points. Here k is in the reciprocal axes of the conventional cell. Valleys with a barrier of under 15 meV between them count as one.", "The highest power factor is sought among the dopings of 10¹⁷ to 10²¹ per cm³ that give the coefficient the carriers' own sign, and leave the Fermi level within 0.5 eV of the gap. At 300, 600 and 900 K it is still rising at one of those limits."], "on_the_method": {"known_error": "In our only tests with gaps over 1 eV in r²SCAN, on three oxides and TiCoSb, whose gaps reach 2.2 eV, it fell short of all 14 measured coefficients, typically by a third."}}, "run_times": {"this_property": ["r²SCAN+SOC single point with band energies, 2 runs (9 atoms, 5×5×5 k-mesh): 7 s (bands at 57 k-points) and 12 s (bands at 65 k-points) on 16 vCPUs (AMD EPYC).", "r²SCAN+SOC single point with band energies (9 atoms, 5×5×5 k-mesh, bands at 3 k-points): 11 s on 4 vCPUs (AMD EPYC).", "BoltzTraP2, band interpolation and Boltzmann transport (9 atoms, 9 bands, 85 irreducible k-points): 9 s on 4 vCPUs (Intel Xeon).", "BoltzTraP2, band interpolation and search for valleys (9 atoms, 9 bands, 85 irreducible k-points): 5 s on 4 vCPUs (Intel Xeon).", "Together these used 6.7 vCPU-minutes."]}}